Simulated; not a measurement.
{"formula": "Cs2(PF6)F2", "space_group": "C2/m", "property": "magnetic ground state among collinear orders", "method": {"name": "r²SCAN", "program": "dft", "known_error": "On insulators without a U in our tests, it told rightly whether a magnet has a net moment or is an antiferromagnet in 124 of 135, missed measured ordered moments by 0.4 μB on average, and gave an order to 9 of 22 that really have none. Its competing phases and elements may have used any of our builds. Put on one zero, their energies agreed within 0.13 meV per atom in nine of ten, but about one magnetic run in fifty ended in another state."}, "notes": ["The moments are spins alone, and a site's is that within a sphere whose radius is about 0.4 of its atom's shortest bond.", "A label such as F2 counts that element's sites, in the structure's order.", "Where the moments lie on non-metals, the gap in r²SCAN can be far narrower than a hybrid functional's."], "caution": "Some of these results are doubtful; see the notes after them.", "structure": {"cell": {"a": 11.524, "b": 8.286, "c": 5.325, "beta": 112.94}, "sites": [["Cs", "4i", 0.3177, 0, 0.7157], ["P", "2a", 0, 0, 0], ["F", "4i", 0.071, 0, 0.794], ["F", "4i", 0.4332, 0, 0.3147], ["F", "8j", 0.0958, 0.1384, 0.182]], "relaxed_in": "r²SCAN", "starting_structure": "a calculated one from the Alexandria database"}, "values": {"magnetic_order": "ferromagnetic", "kind_of_order_is_decided_in_this_method": false, "net_moment_μB_per_formula_unit": 1.0, "magnetisation_T": 0.05, "site_moments_μB": {"F2": 0.48}, "list_of_orders": [{"order": "parallel spins", "energy_meV_per_magnetic_atom": 0}, {"order": "spins opposed in none of the F2–F2 pairs at 4.20 Å and all at 5.93 Å", "energy_meV_per_magnetic_atom": 0.0}, {"order": "spins opposed in none of the F2–F2 pairs at 4.20 Å and half at 5.93 Å", "energy_meV_per_magnetic_atom": 0.0}, {"order": "spins opposed in all of the F2–F2 pairs at 4.20 Å and all at 5.93 Å", "energy_meV_per_magnetic_atom": 0.3}]}, "ground_state": {"method": "r²SCAN", "program": "dft", "energy_above_hull_meV_per_atom": 48}, "notes_on_the_results": {"notes": ["By their coarse meshes of k-points, the list's energies can be several meV off.", "The lowest orders that were compared lie within 1 meV per magnetic atom of each other, so in this method the crystal would order only below about 10 K, if at all, unless other pairs of spins couple more strongly.", "The magnetic order is undecided, since the lowest states are too close to rank with confidence. One of them has opposed spins and no net moment, and the values are for another.", "This is the lowest state found from 13 collinear starts. The list's distances and energies, per magnetic atom, are from rougher runs with fewer k-points, on the structure relaxed from parallel spins. With the full k-points, and relaxed only where that promised a gain, the best other state lies within 0.1 meV per magnetic atom of it. The list leaves out further states, from +0.3 up. The atoms that count as magnetic here are 1/4 of the F."]}}